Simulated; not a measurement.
{"formula": "KZn(HPO4)(H2PO4)·H2O", "space_group": "P-1", "property": "electric field gradients and quadrupole couplings", "method": {"name": "r²SCAN", "program": "dft", "known_error": "In our tests on 74 crystals, 83 quadrupole couplings of various elements lay typically 10% from the measured ones, and within 25% four times in five, though small ones can be far off."}, "notes": ["The gradients are for atoms at rest. Vzz is the tensor's principal value of largest size. A coupling is the size of eQVzz/h, for the isotope's tabulated quadrupole moment Q (Stone, IAEA, INDC(NDS)-0833, 2021). A site's number counts its element's sites in the structure's order.", "Our tests had no ²H. Where water or a CH₃, NH₃ or NH₄ group turns, a measured coupling is an average, and can be far smaller.", "The remaining notes are on the crystal's structure and ground state.", "The gap in r²SCAN is typically 20 to 30% too narrow, by our tests."], "caution": "Some of these results are doubtful; see the notes after them.", "values": {"sites": {"K": {"Vzz_1e21_V_per_m2": -0.99, "asymmetry": 0.63, "isotope": "39K", "quadrupole_coupling_size_MHz": 1.44, "highest_NQR_line_MHz": 0.768}, "Zn": {"Vzz_1e21_V_per_m2": 2.57, "asymmetry": 0.86, "Vzz_axis": "at 73° to its shortest bond (to O)", "isotope": "67Zn", "quadrupole_coupling_size_MHz": 7.58, "highest_NQR_line_MHz": 2.05}, "H1": {"Vzz_1e21_V_per_m2": 2.27, "asymmetry": 0.15, "isotope": "2H", "quadrupole_coupling_size_MHz": 0.157, "highest_NQR_line_MHz": 0.124}, "H2": {"Vzz_1e21_V_per_m2": 2.08, "asymmetry": 0.13, "isotope": "2H", "quadrupole_coupling_size_MHz": 0.144, "highest_NQR_line_MHz": 0.113}, "H3": {"Vzz_1e21_V_per_m2": 3.31, "asymmetry": 0.11, "isotope": "2H", "quadrupole_coupling_size_MHz": 0.229, "highest_NQR_line_MHz": 0.178}, "H4": {"Vzz_1e21_V_per_m2": 2.4, "asymmetry": 0.16, "isotope": "2H", "quadrupole_coupling_size_MHz": 0.166, "highest_NQR_line_MHz": 0.131}, "H5": {"Vzz_1e21_V_per_m2": 3.7, "asymmetry": 0.09, "isotope": "2H", "quadrupole_coupling_size_MHz": 0.256, "highest_NQR_line_MHz": 0.197}, "P1": {"Vzz_1e21_V_per_m2": -2.71, "asymmetry": 0.84}, "P2": {"Vzz_1e21_V_per_m2": 2.75, "asymmetry": 0.26}, "O1": {"Vzz_1e21_V_per_m2": 8.82, "asymmetry": 0.49, "isotope": "17O", "quadrupole_coupling_size_MHz": 5.46, "highest_NQR_line_MHz": 1.57}, "O2": {"Vzz_1e21_V_per_m2": 10.9, "asymmetry": 0.88, "isotope": "17O", "quadrupole_coupling_size_MHz": 6.73, "highest_NQR_line_MHz": 1.82}, "O3": {"Vzz_1e21_V_per_m2": 11.3, "asymmetry": 0.85, "isotope": "17O", "quadrupole_coupling_size_MHz": 6.98, "highest_NQR_line_MHz": 1.89}, "O4": {"Vzz_1e21_V_per_m2": 9.39, "asymmetry": 0.41, "isotope": "17O", "quadrupole_coupling_size_MHz": 5.82, "highest_NQR_line_MHz": 1.69}, "O5": {"Vzz_1e21_V_per_m2": 9.01, "asymmetry": 0.45, "isotope": "17O", "quadrupole_coupling_size_MHz": 5.58, "highest_NQR_line_MHz": 1.61}, "O6": {"Vzz_1e21_V_per_m2": 8.66, "asymmetry": 0.55, "isotope": "17O", "quadrupole_coupling_size_MHz": 5.36, "highest_NQR_line_MHz": 1.53}, "O7": {"Vzz_1e21_V_per_m2": -12.5, "asymmetry": 0.84, "isotope": "17O", "quadrupole_coupling_size_MHz": 7.71, "highest_NQR_line_MHz": 2.09}, "O8": {"Vzz_1e21_V_per_m2": 9.36, "asymmetry": 0.66, "isotope": "17O", "quadrupole_coupling_size_MHz": 5.8, "highest_NQR_line_MHz": 1.62}, "O9": {"Vzz_1e21_V_per_m2": 11.6, "asymmetry": 0.83, "isotope": "17O", "quadrupole_coupling_size_MHz": 7.17, "highest_NQR_line_MHz": 1.95}}}, "structure": {"cell": {"a": 7.576, "b": 7.809, "c": 7.928, "alpha": 64.64, "beta": 84.81, "gamma": 72.64}, "sites": [["K", "2i", 0.1374, 0.2776, 0.2202], ["Zn", "2i", 0.2595, 0.7321, 0.03], ["H", "2i", 0.1429, 0.7861, 0.4314], ["H", "2i", 0.2034, 0.4209, 0.5703], ["H", "2i", 0.4436, 0.8323, 0.2748], ["H", "2i", 0.4729, 0.7977, 0.542], ["H", "2i", 0.4576, 0.0203, 0.7318], ["P", "2i", 0.0804, 0.1792, 0.7405], ["P", "2i", 0.3799, 0.5488, 0.7452], ["O", "2i", 0.0298, 0.6993, 0.1578], ["O", "2i", 0.0479, 0.9007, 0.3351], ["O", "2i", 0.1615, 0.3122, 0.5608], ["O", "2i", 0.2359, 0.0036, 0.86], ["O", "2i", 0.2594, 0.5655, 0.9068], ["O", "2i", 0.2623, 0.585, 0.5807], ["O", "2i", 0.436, 0.932, 0.3218], ["O", "2i", 0.4747, 0.6546, 0.1865], ["O", "2i", 0.4843, 0.7133, 0.6812]], "relaxed_in": "r²SCAN", "starting_structure": "a measured one from the Crystallography Open Database"}, "ground_state": {"method": "r²SCAN", "program": "dft", "energy_above_hull_meV_per_atom": 0, "magnetic_order": "none"}, "notes_on_the_results": {"notes": ["Where the asymmetry is near 1, Vzz's sign and axis say little.", "The remaining notes are on the crystal's structure and ground state.", "Learned potentials relaxed some other structures of this formula and put them higher, and DFT didn't calculate them, so one may still be lower."]}, "run_times": {"this_property": ["r²SCAN single point with electric field gradients (36 atoms, 120 k-points): 20 s on 16 vCPUs (AMD EPYC)."]}}